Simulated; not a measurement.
{"property": "how strain changes a point defect's energies", "host": "bcc W", "formula": "W", "defect": "Si on a site of W", "symbol": "Si_W", "method": "Plane-wave PAW DFT, in a supercell of 128 sites with 6×6×6 k-points, Methfessel–Paxton smearing of 0.2 eV and the defect's own symmetry, at 0 K and without vibrations, dispersion or spin–orbit coupling. It started on that site and was rattled and relaxed, and no other site was searched. PBEsol relaxed the atoms to 0.005 eV/Å without strain, and to 0.01 at each strain of the series. r²SCAN and RPBE each moved the atoms again, without strain. Each method has its own lattice and elastic constants, and its cutoff's middle is 390 eV in PBEsol, 450 eV in r²SCAN and 390 eV in RPBE. Each relaxed cell was searched for lower electronic states of that symmetry. A strained one starts from the unstrained structure and magnetic order, so another form may come lower under strain. Dipoles come from the stress less the perfect supercell's, averaged over the defect's own symmetry.", "known_error": "On about 4×4×4 k-points the main method (PBEsol, or RPBE in Fe, Co and Ni) missed 63 measured volumes of solutes and vacancies in elemental metals by just over 25% of their mean size on average, with every clear sign right, which narrowly fails a mark that was set beforehand. It was worst in iron and for both vacancies that were checked, whose contractions came out about twice the measured ones. No compound was checked. The series' departures from straight lines depend on the k-mesh, and are unsure.", "definitions": "Strain and stress are positive in tension. The conventional cell's a lies along x and its b in the plane of x and y, and tensors are listed as xx, yy, zz, yz, xz and xy. The elastic dipole is minus the formation energy's slope in the strain, with the atoms' chemical potentials fixed. The relaxation volume is that energy's slope in the pressure, where 1 Å³ is 6.24 meV/GPa. It's the crystal's change of volume at a fixed number of sites. An atom's listed neighbours are only its nearest, and may leave out bonds that are over about a tenth longer. Under biaxial strain the crystal is a film on the named plane with a free face, and under uniaxial stress a bar along the named direction with free sides, both by linear elasticity.", "notes": [], "host_crystal": {"space_group": "Im-3m", "a_b_c_Å": {"PBEsol": [3.154, 3.154, 3.154], "r²SCAN": [3.169, 3.169, 3.169], "RPBE": [3.197, 3.197, 3.197]}, "volume_per_atom_Å3": {"PBEsol": 15.69, "r²SCAN": 15.91, "RPBE": 16.34}, "bulk_modulus_GPa": {"PBEsol": 322, "r²SCAN": 319, "RPBE": 293}, "elastic_constants_in_PBEsol_GPa": {"C11": 549, "C12": 209, "C44": 149}}, "structure_in_PBEsol": {"point_group_within_0.04_Å": "m-3m", "in_words": "One Si has 8 W at 2.74 Å, and lies on a site of W, which in the perfect crystal has 8 neighbours at a mean 2.73 Å.", "nearest_atoms_Å": ["Si 0.00 0.00 0.00", "W 1.58 1.58 -1.58", "W -1.58 -1.58 1.58", "W -1.58 -1.58 -1.58", "W -1.58 1.58 -1.58", "W 1.58 1.58 1.58", "W 1.58 -1.58 -1.58", "W 1.58 -1.58 1.58", "W -1.58 1.58 1.58"]}, "Bader_charges_and_volumes_in_PBEsol": "Si -0.24 e and 14.0 Å³", "elastic_dipole_eV": {"PBEsol": [-6.3, -6.3, -6.3, 0.0, 0.0, 0.0], "r²SCAN": [-6.5, -6.5, -6.5, 0.0, 0.0, 0.0], "RPBE": [-5.8, -5.8, -5.8, 0.0, 0.0, 0.0]}, "relaxation_volume_Å3": {"PBEsol": -3.1, "r²SCAN": -3.2, "RPBE": -3.2}, "slopes_of_the_formation_energy": {"meV_per_%_of_biaxial_strain": {"(1 1 0)": {"PBEsol": 74, "r²SCAN": 77, "RPBE": 68}}, "meV_per_%_of_strain_under_uniaxial_stress": {"[1 0 0]": {"PBEsol": 28, "r²SCAN": 30, "RPBE": 26}}}, "agreement_of_the_methods": "Each of the defect's volumes and slopes has 3 methods. Of the 3 that aren't close to zero, they agree on every sign, and their range is a median 11% of the largest size.", "series_in_PBEsol": {"hydrostatic_pressure": {"volume_change_%": [-1.5, 0.0, 1.5], "pressure_GPa": [5.0, 0.0, -4.67], "defect": {"change_in_formation_energy_meV": [-100, 0, 90], "mean_distance_from_Si_to_its_8_nearest_W_Å": [2.72, 2.736, 2.752]}}, "biaxial_strain_on_(1 1 0)": {"strain_%": [-2.0, -1.0, 0.0, 1.0, 2.0], "stress_GPa": [-12.59, -5.97, 0.0, 5.35, 10.14], "volume_change_per_unit_strain": 1.17, "defect": {"change_in_formation_energy_meV": [-203, -89, 0, 60, 97], "mean_distance_from_Si_to_its_8_nearest_W_Å": [2.711, 2.723, 2.736, 2.748, 2.761]}}, "uniaxial_stress_along_[1 0 0]": {"strain_%": [-1.0, 0.0, 1.0], "stress_GPa": [-4.45, 0.0, 4.21], "volume_change_per_unit_strain": 0.45, "defect": {"change_in_formation_energy_meV": [-39, 0, 18], "mean_distance_from_Si_to_its_8_nearest_W_Å": [2.731, 2.736, 2.741]}}}, "run_times": ["PBEsol relaxation, in the DFT code (128 atoms): 52 s on 32 vCPUs (AMD EPYC).", "PBEsol relaxation and search for lower states of the perfect supercell, in the DFT code (128 atoms): 66 s on 32 vCPUs (AMD EPYC).", "PBEsol relaxation and search for lower states, in the DFT code (128 atoms): 374 s on 32 vCPUs (AMD EPYC).", "PBEsol relaxations and searches for lower states under strain of the perfect supercell, in the DFT code, 3 runs (128 atoms): 230 to 774 s each on 32 vCPUs (AMD EPYC).", "PBEsol relaxations and searches for lower states under strain, in the DFT code, 3 runs (128 atoms): 719 to 2,077 s each on 32 vCPUs (AMD EPYC).", "r²SCAN relaxation and search for lower states of the perfect supercell, in the DFT code (128 atoms): 96 s on 32 vCPUs (AMD EPYC).", "r²SCAN relaxation and search for lower states, in the DFT code (128 atoms): 555 s on 32 vCPUs (AMD EPYC).", "RPBE relaxation and search for lower states of the perfect supercell, in the DFT code (128 atoms): 68 s on 32 vCPUs (AMD EPYC).", "RPBE relaxation and search for lower states, in the DFT code (128 atoms): 380 s on 32 vCPUs (AMD EPYC)."]}